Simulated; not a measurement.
{"formula": "TaNiGe", "space_group": "P4/nmm", "property": "Bader charges", "method": {"name": "r²SCAN, with Bader's analysis of the density", "program": "our DFT code", "known_error": "In our tests on over 100 crystals, our DFT code's and VASP's mean charges of an element differed by 0.01 e in the median, and by about 0.3 e at most, in perchlorates, where our DFT code's match a calculation with all the electrons."}, "notes": ["A Bader charge is not an oxidation state: in a salt it's usually smaller, and in an alloy it also counts how the atoms share the space.", "Our own script averages the atoms' charges, and gives any maximum of the density on a bond between two like atoms of a non-metal or metalloid to those atoms.", "Electrons between the atoms, as in an electride, count as an atom's unless the density has a maximum there.", "The values leave out spin–orbit coupling."], "caution": "The crystal's structure or ground state is in some doubt; see the notes after the results.", "structure": {"origin_choice": 2, "cell": {"a": 3.601, "c": 6.526}, "sites": [["Ta", "2c", 0.25, 0.25, 0.3603], ["Ni", "2a", 0.75, 0.25, 0], ["Ge", "2c", 0.25, 0.25, 0.7662]], "relaxed_in": "r²SCAN", "starting_structure": "a calculated one from the Alexandria database"}, "values": {"mean_charges_e": {"Ta": 1.04, "Ni": -0.23, "Ge": -0.81}, "mean_basin_volumes_Å3": {"Ta": 15.3, "Ni": 11.4, "Ge": 15.6}}, "ground_state": {"method": "r²SCAN", "program": "our DFT code", "energy_above_hull_meV_per_atom": 52, "magnetic_order": "antiferromagnetic"}, "notes_on_the_results": {"notes": ["The remaining notes are on the crystal's structure and ground state.", "The crystal lies 52 meV per atom above another structure of this formula, one from the Materials Project in space group Pnma.", "DFT often gives a metal weak moments that the real one lacks, so this one's may not be real."]}, "run_times": {"this_property": ["Our DFT code, r²SCAN single point with Bader charges (12 atoms, 512 k-points, spin-polarised): 12 s on 16 vCPUs (AMD EPYC)."]}}